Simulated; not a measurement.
{"formula": "MnPtSi", "space_group": "P-6m2", "property": "Bader charges", "method": {"name": "r²SCAN, with Bader's analysis of the density", "program": "our DFT code", "known_error": "In our tests on over 100 crystals, our DFT code's and VASP's mean charges of an element differed by 0.01 e in the median, and by about 0.3 e at most, in perchlorates, where our DFT code's match a calculation with all the electrons."}, "notes": ["A Bader charge is not an oxidation state: in a salt it's usually smaller, and in an alloy it also counts how the atoms share the space.", "Our own script averages the atoms' charges, and gives any maximum of the density on a bond between two like atoms of a non-metal or metalloid to those atoms.", "Electrons between the atoms, as in an electride, count as an atom's unless the density has a maximum there.", "The values leave out spin–orbit coupling.", "The remaining notes are on the crystal's structure and ground state.", "r²SCAN can give a metal moments that are too large, or that the real one lacks, and can choose the wrong order.", "r²SCAN's large moments on Mn made several metals' volumes over 5% too large in our tests."], "caution": "The crystal's structure or ground state is in some doubt; see the notes after the results.", "values": {"mean_charges_e": {"Mn": 0.95, "Pt": -1.62, "Si": 0.67}, "mean_basin_volumes_Å3": {"Mn": 10.6, "Pt": 20.9, "Si": 12.2}}, "structure": {"cell": {"a": 4.134, "c": 2.952}, "sites": [["Mn", "1a", 0, 0, 0], ["Pt", "1d", "1/3", "2/3", 0.5], ["Si", "1f", "2/3", "1/3", 0.5]], "relaxed_in": "r²SCAN", "starting_structure": "a calculated one from the Alexandria database"}, "ground_state": {"method": "r²SCAN", "program": "our DFT code", "energy_above_hull_meV_per_atom": 73, "magnetic_order": "ferromagnetic"}, "notes_on_the_results": {"notes": ["The remaining notes are on the crystal's structure and ground state.", "The crystal lies 73 meV per atom above another structure of this formula, one built by analogy with a form of MnNiSi, in space group Pnma."]}, "run_times": {"this_property": ["Our DFT code, r²SCAN single point with Bader charges (3 atoms, 5,888 k-points, spin-polarised): 84 s on 4 vCPUs (Intel Xeon)."]}}